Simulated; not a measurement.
{"formula": "SrFeSi", "space_group": "P4/nmm", "property": "electric field gradients and quadrupole couplings", "method": {"name": "r²SCAN+rVV10", "program": "dft", "known_error": "In our tests on 74 crystals, none a known magnet or with a U, 83 quadrupole couplings lay typically 10% from the measured ones, but small ones can be far off, and in four salts with nearly degenerate d orbitals Fe's Mössbauer splittings were mostly 1.6 to 3 times too large."}, "notes": ["The gradients are for atoms at rest. Vzz is the tensor's principal value of largest size. A coupling is the size of eQVzz/h, for the isotope's tabulated quadrupole moment Q (Stone, IAEA, INDC(NDS)-0833, 2021).", "The remaining notes are on the crystal's structure and ground state.", "r²SCAN puts the magnetic metals Cr, Fe and Co too low in energy beside many of their compounds, so one that has been made can seem unstable, most of all where that element is among its competing phases.", "r²SCAN+rVV10 can give a metal moments that are too large, or that the real one lacks, and can choose the wrong order."], "caution": "Some of these results are doubtful; see the notes after them.", "values": {"sites": {"Sr": {"Vzz_1e21_V_per_m2": -2.4, "asymmetry": 0.02, "isotope": "87Sr", "quadrupole_coupling_size_MHz": 17.7, "highest_NQR_line_MHz": 2.95}, "Fe": {"Vzz_1e21_V_per_m2": 1.86, "asymmetry": 0.64}, "Si": {"Vzz_1e21_V_per_m2": 1.91, "asymmetry": 0.05}}}, "structure": {"origin_choice": 2, "cell": {"a": 3.978, "c": 9.107}, "sites": [["Sr", "2c", 0.25, 0.25, 0.3034], ["Fe", "2a", 0.75, 0.25, 0], ["Si", "2c", 0.25, 0.25, 0.8592]], "relaxed_in": "r²SCAN+rVV10", "starting_structure": "a calculated one from the Alexandria database"}, "ground_state": {"method": "r²SCAN+rVV10", "program": "dft", "energy_above_hull_meV_per_atom": 130, "magnetic_order": "antiferromagnetic"}, "notes_on_the_results": {"notes": ["At Fe and Si, a coarser mesh of k-points may change the gradient by up to a quarter, or by 0.04 × 10²¹ V/m² where it is small.", "The gradients are those of the magnetic state, whose order, uneven filling of the orbitals or slight distortion can give a site a gradient or an asymmetry that the structure's symmetry forbids. Where it makes a site's atoms differ, the largest is given. Vzz runs from ±2.02 to 2.40 at Sr and from −0.75 to +1.91 at Si. An NQR line leaves out the hyperfine field of that order, which would split it.", "The remaining notes are on the crystal's structure and ground state.", "In its magnetic order, a distortion strains the crystal by up to 1.9% and shifts atoms by up to 0.09 Å, which is averaged out in the structure that is given."]}, "run_times": {"this_property": ["r²SCAN+rVV10 single point with electric field gradients, 2 runs (24 atoms, spin-polarised): 47 s (150 k-points) and 1.8 min (360 k-points) on 16 vCPUs (Intel Xeon)."]}}